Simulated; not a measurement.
{"material": "amorphous SiO₂/largely crystalline HfO₂ with an oxide layer of Bi", "family": "dipole layers between amorphous silica and largely crystalline hafnia", "design": {"dopant": "Bi", "codopant": null, "share": 50}, "added_cations_1e14_per_cm2": {"Bi": 7.26}, "method": "Learned potentials made this structure. NEP89 quenched the two films, and PET-MAD relaxed them, and then, with every mass set to 25 u, melted the middle of the stack at 5000 K, held it at 3200 K for 4.5 ps, cooled it to 1400 K in 9 ps and then to 100 K, and relaxed it. r²SCAN at 500 eV (PAW, Γ point, dipole correction) then relaxed it for up to 12 steps, towards 0.12 eV/Å. Atoms tagged 0 stayed where the potentials put them, and those tagged 2 moved as one body. The undoped stacks' and crystalline oxides' values were calculated beforehand in the DFT code, with the same PAW files. A threshold shift is the vacuum step of a blank, which is the same stack with a layer of HfO₂, less this stack's.", "check_against_measurements": "This method missed its check: for six elements, differences between mean shifts were 0.32 V off, where 0.25 was allowed and predicting no change gives 0.44. That supports a large change's direction, and not its size. The other quantities are unchecked. No measured shift was compared for Bi.", "limits": "There is no silicon channel, gate metal or fixed charge, and the layer was put at the interface by hand. The potentials have no explicit long-range electrostatics. PET-MAD's energies favour large dipoles more than r²SCAN's do, so it probably exaggerates differences between layers. The slab's free faces can set its gap. The melt's height is fixed by an assumed volume for each oxide, which the added thickness mostly repeats.", "note": "This is one small glass. Its step scatters from glass to glass by 0.6 to 1.2 V, depending on the layer, so only the mean of many is a prediction. A state's shares are as the DFT code divides it among the atoms, and another division would give other shares.", "zero_of_the_shifts": "The blank only adds HfO₂ to HfO₂, which should shift nothing, yet its vacuum step lies 0.26 ± 0.05 V from that of the stack with no layer, for an unknown cause. So the zero of these shifts is unsure by about that much, and those from the blank were mostly more negative than the measured ones.", "threshold_shift_of_all_cells_V": {"mean": -0.673, "standard_error": 0.064, "cells": 128, "mean_from_the_stack_with_no_layer": -0.408}, "r2SCAN": {"vacuum_step_hafnia_less_silica_eV": -1.049, "slab_gap_eV": 3.763, "highest_filled_state_shares": {"Si": 0.02, "O": 0.96, "Hf": 0.0, "Bi": 0.02}, "lowest_empty_state_shares": {"Si": 0.01, "O": 0.46, "Hf": 0.05, "Bi": 0.49}, "threshold_shift_V": -1.033, "largest_force_left_eV_per_angstrom": 0.083, "dopants": {"Bi": {"effective_coordination_number": 3.34, "oxygen_bond_angstrom": 2.164, "share_of_its_oxygens_on_Si": 0.52, "share_of_its_oxygens_on_Hf": 0.33}}, "Si_O_Si_bridges": 41, "oxygens_on_one_Si": 14, "O_O_bonds": 0}, "structure_from_the_learned_potentials": {"cell_angstrom": [10.5, 10.5, 30.0], "elements": "Si Si Si O O Si O Si O O O O O Si O Si O Si O O O Si O O Si O O O O O Si Si Si O Si Si O Si O O O O Si O Si O O O O O Si Si O O O Si Si O O O Si O O Si O O O O O O O O Hf O O O Hf O O O O O O O O O O O Hf Hf O O O O Hf O Hf Hf Hf Hf Hf O O O O Hf O Hf O Hf Hf O O O O Hf O O Hf O Hf Hf Hf O O Hf Hf O Hf Hf O O O O Hf O O O O O O O O O O O Bi O O O O Bi Bi O Bi O O O Bi O Bi Bi Bi O", "tags": "10000010011110101010001000001111110011000001101000111111111011110110100012221221221222211111122111212121121212221121112221122111221221211122122111111111111111111111", "positions_angstrom": [[4.493, 3.085, 16.328], [4.351, 6.326, 8.971], [2.448, 8.462, 8.122], [2.838, 4.144, 6.282], [7.627, 9.33, 5.424], [5.653, 1.527, 7.872], [5.063, 0.895, 9.198], [7.677, 0.293, 6.119], [6.146, 0.677, 6.552], [0.507, 1.763, 11.635], [6.342, 8.074, 11.985], [3.788, 6.35, 10.476], [6.751, 0.75, 16.802], [7.079, 5.138, 6.225], [7.174, 9.614, 10.103], [1.261, 4.443, 6.532], [1.901, 3.681, 10.494], [0.442, 7.311, 6.473], [4.536, 9.667, 10.933], [1.574, 8.473, 6.739], [0.241, 3.421, 5.731], [9.214, 2.897, 6.047], [8.402, 6.586, 12.663], [8.537, 1.519, 5.388], [8.112, 7.9, 6.055], [5.745, 7.101, 8.813], [7.882, 7.853, 7.676], [10.353, 6.924, 7.924], [9.811, 3.587, 10.188], [8.994, 10.044, 11.976], [0.156, 7.427, 9.431], [8.77, 9.861, 10.367], [7.094, 6.65, 11.703], [0.427, 6.013, 10.227], [7.291, 6.694, 8.665], [4.309, 4.074, 6.961], [6.526, 0.236, 12.377], [6.104, 9.538, 11.346], [3.362, 9.729, 8.47], [4.557, 2.524, 7.273], [8.149, 4.062, 5.663], [8.451, 0.153, 7.537], [8.473, 1.536, 8.405], [9.586, 8.512, 9.993], [3.835, 0.065, 9.774], [7.405, 5.312, 7.816], [1.492, 8.333, 9.43], [3.285, 7.091, 8.037], [7.002, 2.208, 8.475], [9.685, 7.836, 5.62], [6.698, 9.878, 17.586], [9.816, 2.88, 11.689], [7.766, 6.509, 10.192], [6.678, 8.558, 16.687], [8.44, 2.147, 12.202], [8.069, 0.645, 12.776], [2.007, 2.201, 11.24], [9.11, 0.848, 9.753], [3.684, 3.1, 14.892], [4.376, 4.826, 8.395], [2.746, 1.97, 14.173], [6.06, 5.486, 12.118], [3.179, 0.425, 14.445], [0.63, 4.442, 9.729], [0.984, 4.418, 8.152], [2.678, 1.051, 10.32], [7.943, 9.791, 18.692], [9.368, 2.627, 7.645], [9.518, 7.788, 17.028], [7.318, 6.586, 5.49], [1.026, 5.926, 5.894], [5.529, 4.662, 6.035], [1.406, 9.926, 20.492], [3.812, 6.384, 22.789], [6.299, 1.137, 24.548], [3.812, 9.883, 22.791], [6.677, 2.83, 20.456], [6.341, 6.384, 22.592], [1.094, 6.38, 22.613], [5.198, 4.734, 20.933], [6.298, 4.635, 24.546], [3.5, 1.13, 24.609], [5.221, 1.028, 20.836], [8.739, 8.131, 24.612], [1.054, 4.63, 24.569], [6.299, 8.14, 24.542], [9.068, 2.877, 22.797], [8.026, 6.344, 18.95], [6.636, 9.9, 20.528], [3.907, 8.115, 19.344], [5.46, 9.816, 18.708], [10.446, 4.662, 20.936], [9.624, 0.94, 17.115], [6.341, 9.891, 22.588], [2.351, 6.381, 24.192], [7.798, 1.06, 20.573], [1.373, 6.385, 20.529], [9.216, 4.548, 19.215], [10.186, 1.128, 23.092], [9.366, 1.163, 19.113], [7.592, 9.882, 24.176], [2.497, 8.152, 20.786], [1.096, 9.882, 22.611], [2.755, 2.979, 18.99], [2.778, 6.466, 18.924], [2.35, 2.879, 24.192], [10.179, 4.085, 12.688], [10.183, 4.628, 23.094], [5.195, 8.204, 20.91], [7.592, 6.381, 24.179], [2.35, 9.881, 24.193], [9.068, 9.879, 22.795], [10.442, 8.042, 20.931], [2.503, 1.149, 20.633], [6.343, 2.88, 22.589], [1.38, 2.905, 20.515], [2.483, 4.686, 20.759], [8.025, 2.867, 18.808], [7.591, 2.878, 24.178], [3.499, 8.131, 24.608], [4.93, 4.633, 23.073], [3.933, 4.668, 19.257], [6.636, 6.362, 20.485], [1.096, 2.875, 22.61], [3.814, 2.882, 22.793], [9.256, 8.075, 19.211], [3.93, 1.298, 19.087], [7.746, 8.172, 20.658], [4.929, 8.135, 23.07], [4.931, 1.133, 23.072], [5.299, 6.456, 18.937], [1.055, 8.132, 24.569], [8.738, 4.628, 24.61], [0.063, 6.351, 18.966], [10.184, 8.131, 23.094], [7.727, 4.58, 20.68], [0.002, 1.127, 20.933], [10.487, 9.816, 19.079], [1.055, 1.132, 24.569], [8.741, 1.127, 24.611], [0.03, 2.89, 19.035], [9.069, 6.38, 22.8], [3.498, 4.632, 24.607], [5.275, 2.958, 19.096], [2.911, 9.855, 18.901], [4.049, 1.711, 17.081], [6.585, 5.273, 17.014], [0.799, 8.905, 14.688], [8.318, 0.512, 14.348], [9.31, 4.774, 17.069], [7.258, 6.307, 15.286], [3.88, 5.267, 12.236], [0.852, 7.538, 13.126], [2.715, 6.653, 13.348], [8.642, 4.927, 13.918], [1.216, 1.931, 14.786], [6.098, 3.358, 15.983], [2.873, 2.416, 12.588], [8.244, 1.959, 15.958], [10.162, 6.304, 14.586], [8.269, 8.191, 15.309], [1.553, 0.052, 15.801], [0.37, 6.127, 16.703], [4.204, 4.505, 17.149]]}, "structure_after_r2SCAN": {"cell_angstrom": [10.5, 10.5, 30.0], "elements": "Si Si Si O O Si O Si O O O O O Si O Si O Si O O O Si O O Si O O O O O Si Si Si O Si Si O Si O O O O Si O Si O O O O O Si Si O O O Si Si O O O Si O O Si O O O O O O O O Hf O O O Hf O O O O O O O O O O O Hf Hf O O O O Hf O Hf Hf Hf Hf Hf O O O O Hf O Hf O Hf Hf O O O O Hf O O Hf O Hf Hf Hf O O Hf Hf O Hf Hf O O O O Hf O O O O O O O O O O O Bi O O O O Bi Bi O Bi O O O Bi O Bi Bi Bi O", "tags": "10000010011110101010001000001111110011000001101000111111111011110110100012221221221222211111122111212121121212221121112221122111221221211122122111111111111111111111", "positions_angstrom": [[4.947, 3.172, 16.198], [4.351, 6.326, 8.971], [2.448, 8.462, 8.122], [2.838, 4.144, 6.282], [7.627, 9.33, 5.424], [5.653, 1.527, 7.872], [5.077, 0.883, 9.191], [7.677, 0.293, 6.119], [6.146, 0.677, 6.552], [0.592, 1.756, 11.674], [6.405, 8.098, 11.991], [3.853, 6.326, 10.498], [7.288, 1.041, 16.954], [7.079, 5.138, 6.225], [7.208, 9.647, 10.112], [1.261, 4.443, 6.532], [1.952, 3.67, 10.482], [0.442, 7.311, 6.473], [4.583, 9.672, 10.945], [1.574, 8.473, 6.739], [0.241, 3.421, 5.731], [9.214, 2.897, 6.047], [8.562, 6.702, 12.612], [8.537, 1.519, 5.388], [8.112, 7.9, 6.055], [5.745, 7.101, 8.813], [7.882, 7.853, 7.676], [10.353, 6.924, 7.924], [9.863, 3.566, 10.203], [9.052, 10.064, 11.972], [0.163, 7.416, 9.436], [8.807, 9.876, 10.368], [7.208, 6.706, 11.716], [0.451, 6.004, 10.223], [7.291, 6.694, 8.665], [4.309, 4.074, 6.961], [6.6, 0.258, 12.399], [6.155, 9.564, 11.367], [3.362, 9.729, 8.47], [4.557, 2.524, 7.273], [8.149, 4.062, 5.663], [8.451, 0.153, 7.537], [8.473, 1.536, 8.405], [9.606, 8.522, 9.98], [3.862, 0.049, 9.782], [7.405, 5.312, 7.816], [1.505, 8.317, 9.434], [3.285, 7.091, 8.037], [7.002, 2.208, 8.475], [9.685, 7.836, 5.62], [7.218, 10.079, 17.561], [9.906, 2.879, 11.71], [7.8, 6.53, 10.178], [7.122, 8.842, 16.569], [8.524, 2.169, 12.231], [8.146, 0.666, 12.79], [2.084, 2.214, 11.264], [9.14, 0.86, 9.741], [4.029, 3.171, 14.818], [4.376, 4.826, 8.395], [3.026, 2.031, 14.175], [6.23, 5.515, 12.186], [3.479, 0.5, 14.446], [0.672, 4.432, 9.737], [0.984, 4.418, 8.152], [2.722, 1.038, 10.348], [8.476, 9.886, 18.633], [9.368, 2.627, 7.645], [9.957, 7.932, 16.967], [7.318, 6.586, 5.49], [1.026, 5.926, 5.894], [5.529, 4.662, 6.035], [1.959, 10.041, 20.415], [4.386, 6.512, 22.724], [6.874, 1.266, 24.483], [4.387, 10.012, 22.726], [7.235, 2.951, 20.388], [6.916, 6.513, 22.526], [1.669, 6.508, 22.547], [5.757, 4.864, 20.858], [6.873, 4.764, 24.48], [4.074, 1.259, 24.544], [5.79, 1.171, 20.78], [9.314, 8.26, 24.546], [1.628, 4.759, 24.503], [6.874, 8.269, 24.476], [9.643, 3.006, 22.732], [8.583, 6.468, 18.91], [7.199, 10.022, 20.479], [4.46, 8.237, 19.28], [5.992, 9.981, 18.684], [11.012, 4.792, 20.857], [10.137, 1.018, 17.013], [6.916, 10.02, 22.522], [2.925, 6.51, 24.127], [8.365, 1.176, 20.498], [1.928, 6.511, 20.452], [9.769, 4.677, 19.154], [10.761, 1.257, 23.027], [9.913, 1.291, 19.04], [8.166, 10.011, 24.111], [3.067, 8.274, 20.726], [1.67, 10.011, 22.546], [3.312, 3.1, 18.933], [3.337, 6.586, 18.863], [2.925, 3.008, 24.126], [10.331, 4.082, 12.68], [10.758, 4.757, 23.029], [5.761, 8.319, 20.836], [8.166, 6.51, 24.114], [2.925, 10.01, 24.127], [9.643, 10.008, 22.73], [11.016, 8.173, 20.854], [3.064, 1.264, 20.556], [6.918, 3.009, 22.524], [1.934, 3.022, 20.445], [3.042, 4.81, 20.697], [8.586, 2.997, 18.752], [8.166, 3.007, 24.113], [4.074, 8.26, 24.543], [5.505, 4.762, 23.007], [4.471, 4.782, 19.202], [7.194, 6.488, 20.42], [1.67, 3.004, 22.544], [4.389, 3.011, 22.728], [9.794, 8.198, 19.148], [4.491, 1.415, 19.017], [8.314, 8.301, 20.615], [5.504, 8.264, 23.005], [5.506, 1.262, 23.007], [5.868, 6.568, 18.842], [1.629, 8.261, 24.504], [9.312, 4.757, 24.544], [0.621, 6.485, 18.87], [10.759, 8.26, 23.029], [8.286, 4.703, 20.621], [0.562, 1.249, 20.855], [11.038, 9.945, 18.996], [1.63, 1.261, 24.504], [9.316, 1.256, 24.545], [0.589, 3.0, 18.956], [9.644, 6.509, 22.734], [4.072, 4.761, 24.542], [5.835, 3.087, 19.018], [3.446, 9.964, 18.824], [4.548, 1.821, 17.006], [7.045, 5.263, 17.003], [1.146, 8.972, 14.698], [8.454, 0.531, 14.357], [9.828, 4.878, 17.009], [7.601, 6.456, 15.358], [4.076, 5.259, 12.272], [1.208, 7.663, 13.094], [3.002, 6.691, 13.4], [8.869, 5.071, 13.884], [1.532, 2.013, 14.864], [6.53, 3.439, 15.772], [2.998, 2.458, 12.576], [8.744, 2.066, 15.871], [10.469, 6.412, 14.474], [8.679, 8.316, 15.253], [1.877, 0.123, 15.861], [0.806, 6.286, 16.576], [4.727, 4.596, 17.057]]}, "run_times": ["melt and quench of 2 cells with the learned potential PET-MAD, 64 runs (164 atoms): 2,056 to 6,137 s each on 4 vCPUs (AMD EPYC, Intel Xeon).", "r²SCAN relaxation, 128 runs (164 atoms): 102 to 1,683 s each on 16 vCPUs (AMD EPYC, Intel Xeon).", "HSE06 single point, 4 runs (164 atoms): 392 to 1,036 s each on 16 vCPUs (AMD EPYC, Intel Xeon)."]}